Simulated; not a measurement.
{"formula": "SrLa2Ga4", "space_group": "Immm", "property": "Bader charges", "method": {"name": "r²SCAN, with Bader's analysis of the density", "program": "our DFT code", "known_error": "In our tests on over 100 crystals, our DFT code's and VASP's mean charges of an element differed by 0.01 e in the median, and by about 0.3 e at most, in perchlorates, where our DFT code's match a calculation with all the electrons."}, "notes": ["Sites are numbered by element in the order of the structure's list, and are given only where an element's atoms differ by 0.05 e or more.", "A Bader charge is not an oxidation state: in a salt it's usually smaller, and in an alloy it also counts how the atoms share the space.", "Our own script averages the atoms' charges, and gives any maximum of the density on a bond between two like atoms of a non-metal or metalloid to those atoms.", "Electrons between the atoms, as in an electride, count as an atom's unless the density has a maximum there."], "values": {"mean_charges_e": {"Sr": 1.36, "La": 1.28, "Ga": -0.98}, "charges_of_unlike_sites_e": {"Ga1": -0.75, "Ga2": -1.2}, "mean_basin_volumes_Å3": {"Sr": 20.3, "La": 27.4, "Ga": 28.5}}, "structure": {"cell": {"a": 4.283, "b": 4.664, "c": 18.921}, "sites": [["Sr", "2a", 0, 0, 0], ["La", "4j", 0.5, 0, 0.1828], ["Ga", "4i", 0, 0, 0.4342], ["Ga", "4j", 0.5, 0, 0.3582]], "relaxed_in": "r²SCAN", "starting_structure": "a calculated one from the Alexandria database"}, "ground_state": {"method": "r²SCAN", "program": "our DFT code", "energy_above_hull_meV_per_atom": 62, "magnetic_order": "none"}, "run_times": {"this_property": ["Our DFT code, r²SCAN single point with Bader charges (7 atoms, 512 k-points): 21 s on 4 vCPUs (AMD EPYC)."]}}